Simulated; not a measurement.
{"formula": "WS2", "space_group": "P6_3/mmc", "property": "a dopant's or impurity's charge states, levels and formation energy", "of": {"defect": "interstitial Ru"}, "series": ["Guests between the atoms in WS2 (P6_3/mmc)", "Ru between the atoms in different crystals"], "results": {"r²SCAN+rVV10": {"method": {"name": "r²SCAN+rVV10 supercell at one k-point, searched from several starting structures in PBEsol, corrected for its size, and set against HSE06's band edges, with the energies of the states that are stable or nearly so from a larger supercell of 114 atoms at four k-points", "program": "VASP 6.6.1 for the supercells and the alignment of the band edges, and our DFT code for the host's permittivities, gap in HSE06 and competing phases, with our own scripts for the search, the relaxations and the size correction", "known_error": "As it's run here, against 10 measured levels of interstitials (all in Si or Ge), this method was 0.08 eV off on average, or 7% of the gap (18% at worst), where guessing mid-gap is 27% off. Any that it didn't find in the gap (2) count as at its edge. That passed our mark. As it's run here, against 33 measured levels of 4d and 5d metals on a site (21 in Si or Ge), this method was 0.18 eV off on average, or 14% of the gap (35% at worst), and mostly too high, where guessing mid-gap is 26% off. Any that it didn't find in the gap (5) count as at its edge. That passed our mark. The tests of the method as it's run here weren't blind: the calculation, and our rules for which values count, were refined after results on those cases had been seen, though nothing was fitted to them. Formation energies were checked only for 8 interstitial 3d metals in Si, and were 0.43 eV (16%) from measured ones on average, and mostly too low.", "formation_energies": "They are VASP's, all lowered by 0.04 eV, which is our DFT code's difference from it on single points at a charge of 0, each with its own elements. That is because VASP's PAW files here are lighter."}, "values": {"host_band_gap_in_HSE06_eV": 1.58, "stable_charges": [2, 1, 0, -1, -2], "transition_levels": [{"charges": "+2/+1", "above_valence_band_eV": 0.14, "below_conduction_band_eV": 1.44}, {"charges": "+1/0", "above_valence_band_eV": 0.39, "below_conduction_band_eV": 1.19}, {"charges": "0/-1", "above_valence_band_eV": 0.84, "below_conduction_band_eV": 0.74}, {"charges": "-1/-2", "above_valence_band_eV": 1.32, "below_conduction_band_eV": 0.26}], "formation_energy_with_fermi_level_at_valence_band_top_eV": {"+2": 2.72, "+1": 2.86, "0": 3.25, "-1": 4.1, "-2": 5.42}, "formation_energy_with_fermi_level_in_mid_gap_eV": 3.25, "growth_for_these_energies": {"favours_the_defect": "most", "chemical_potentials_from_elements_at_0_K_eV": {"Ru": 0.0}, "in_equilibrium_with": ["elemental Ru"]}, "unpaired_electrons": {"+2": 0, "+1": null, "0": null, "-1": 1, "-2": 0}, "capture_of_a_carrier": {"check_of_the_relaxation_energy": {"method": "r²SCAN+rVV10 in VASP, on its own structures, corrected for each cell's size", "in_the_first_supercell_at_one_k_point_eV": 0.11, "in_114_atoms_with_four_k_points_eV": 0.1}, "charge_before": -1, "captures": "hole", "zero_phonon_line_eV": 0.85, "relaxation_energy_eV": 0.11, "mean_phonon_energy_meV": 44, "huang_rhys_factor": 2.4, "classical_barrier_to_nonradiative_capture_eV": 1.28, "emission_peak_if_radiative_eV": 0.74, "emission_width_at_300_K_eV": 0.19}}, "bader_charges": {"method": "Bader's partition of r²SCAN+rVV10's density in our DFT code, on VASP's structures and spins, in units of e. They are usually much smaller than formal charges.", "by_the_cell's_charge": {"+2": {"guest": 0.74, "nearest_neighbours": [{"element": "S", "count": 6, "mean_charge": -0.75, "in_the_perfect_crystal": -0.73}]}, "+1": {"guest": 0.56, "nearest_neighbours": [{"element": "S", "count": 4, "mean_charge": -0.77, "in_the_perfect_crystal": -0.73}]}, "0": {"guest": 0.43, "nearest_neighbours": [{"element": "S", "count": 4, "mean_charge": -0.77, "in_the_perfect_crystal": -0.73}]}, "−1": {"guest": 0.31, "nearest_neighbours": [{"element": "S", "count": 4, "mean_charge": -0.77, "in_the_perfect_crystal": -0.73}]}, "−2": {"guest": 0.23, "nearest_neighbours": [{"element": "S", "count": 4, "mean_charge": -0.78, "in_the_perfect_crystal": -0.73}]}}}, "second_code": {"method": "Our DFT code repeated the stable states in r²SCAN+rVV10 as single points on VASP's structures and spins, with its own PAW files and its own energies of the elements. It then searched each for a lower electronic state, with the spin free and the atoms held. The structures, the band edges, any change in a larger supercell and any hydrogen-like estimate are taken from the first calculation, so those aren't checked.", "levels_above_valence_band": {"(+2/+1)": {"VASP_eV": 0.14, "dft_eV": 0.14, "difference_as_percent_of_the_gap": 0.0}, "(+1/0)": {"VASP_eV": 0.39, "dft_eV": 0.38, "difference_as_percent_of_the_gap": -0.6}, "(0/−1)": {"VASP_eV": 0.84, "dft_eV": 0.84, "difference_as_percent_of_the_gap": -0.6}, "(−1/−2)": {"VASP_eV": 1.32, "dft_eV": 1.31, "difference_as_percent_of_the_gap": -0.9}}, "formation_energy_from_the_elements_in_mid_gap": {"VASP_eV": 3.3, "dft_eV": 3.25, "difference_as_percent": -1.3}, "search_by_charge": {"+2": "It found no state more than 0.05 eV lower.", "+1": "It found no state more than 0.05 eV lower.", "0": "It found no state more than 0.05 eV lower.", "−1": "It found no state more than 0.05 eV lower.", "−2": "It found no state more than 0.05 eV lower."}}, "g0w0": {"method": "Our DFT code ran G₀W₀ from r²SCAN, without spin–orbit coupling, on the host's own cell, with a k-mesh of 5×5×2, and on the defect's closed shells, with the supercell's 54 sites and one k-point. A closed shell's quasiparticle gives the level with the atoms held, and our own code corrects that for the cell's size, taking its charge as a point. It also adds the change that treating the layers as dielectric slabs makes to r²SCAN+rVV10's level in that cell. VASP's energy of the relaxation that follows is added where an electron leaves, and subtracted where one arrives. A level that takes several electrons at once is the mean of its steps. These levels weren't converged in the cell's size or checked against measurements, and a d or f level can depend strongly on the functional from which G₀W₀ starts.", "host's_gap_eV": 1.58, "levels": {"(−1/−2)": {"r²SCAN+rVV10's_level_as_percent_of_HSE06's_gap": 84, "G₀W₀'s_level_above_its_valence_band_eV": 1.45, "as_percent_of_its_gap": 92, "steps": [{"from_charge": -2, "to_charge": -1, "G₀W₀'s_level_with_the_atoms_held_eV": 1.37, "r²SCAN+rVV10's_relaxation_energy_eV": 0.08}]}}}}, "HSE06": {"method": {"name": "HSE06 supercell at one k-point, with the atoms relaxed from where r²SCAN+rVV10 left them after a search in PBEsol, and corrected for its size, with r²SCAN+rVV10's changes of energy in a larger supercell of 114 atoms at four k-points", "program": "Our DFT code, after the semilocal runs in VASP 6.6.1, with our own scripts for the search, the relaxations and the size correction", "known_error": "As it's run here, against 9 measured levels of interstitials (all in Si or Ge), this method was 0.13 eV off on average, or 12% of the gap (28% at worst), where guessing mid-gap is 26% off. Any that it didn't find in the gap (2) count as at its edge. That missed our pass mark, since it lacked over a fifth of the levels. It gave no value for 1 more. As it's run here, against 33 measured levels of 4d and 5d metals on a site (21 in Si or Ge), this method was 0.12 eV off on average, or 10% of the gap (32% at worst), and mostly too high, where guessing mid-gap is 26% off. Any that it didn't find in the gap (6) count as at its edge. That passed our mark. The tests of the method as it's run here weren't blind: the calculation, and our rules for which values count, were refined after results on those cases had been seen, though nothing was fitted to them."}, "values": {"host_band_gap_eV": 1.59, "stable_charges": [2, 1, 0, -1, -2], "transition_levels": [{"charges": "+2/+1", "above_valence_band_eV": 0.21, "below_conduction_band_eV": 1.38}, {"charges": "+1/0", "above_valence_band_eV": 0.46, "below_conduction_band_eV": 1.13}, {"charges": "0/-1", "above_valence_band_eV": 0.95, "below_conduction_band_eV": 0.64}, {"charges": "-1/-2", "above_valence_band_eV": 1.37, "below_conduction_band_eV": 0.22}], "capture_of_a_carrier": {"check_of_the_relaxation_energy": {"method": "r²SCAN+rVV10 in VASP, on its own structures, corrected for each cell's size", "in_the_first_supercell_at_one_k_point_eV": 0.11, "in_114_atoms_with_four_k_points_eV": 0.1}, "charge_before": -1, "captures": "hole", "zero_phonon_line_eV": 0.95, "relaxation_energy_eV": 0.12, "mean_phonon_energy_meV": 44, "huang_rhys_factor": 2.7, "classical_barrier_to_nonradiative_capture_eV": 1.47, "emission_peak_if_radiative_eV": 0.83, "emission_width_at_300_K_eV": 0.2}}, "second_code": {"method": "For a random sample, VASP repeated this study in HSE06 with its own PAW files, from the same structures of r²SCAN's, which it relaxed. It shares the host's gap, the step from the supercell's k-point to the valence-band top, the permittivity and r²SCAN's changes in a larger supercell. It tried only the spins that r²SCAN had, and made no search for a lower state.", "levels_above_valence_band": {"(+2/+1)": {"dft_eV": 0.21, "VASP_eV": 0.2, "difference_as_percent_of_the_gap": -0.7}, "(+1/0)": {"dft_eV": 0.46, "VASP_eV": 0.5, "difference_as_percent_of_the_gap": 2.3}, "(0/−1)": {"dft_eV": 0.95, "VASP_eV": 0.98, "difference_as_percent_of_the_gap": 2.0}, "(−1/−2)": {"dft_eV": 1.37, "VASP_eV": 1.41, "difference_as_percent_of_the_gap": 2.6}}, "formation_energy_from_the_elements_in_mid_gap": {"dft_eV": 3.07, "VASP_eV": 3.03, "difference_as_percent": -1.4}}}, "DD-RSH-CAM": {"method": {"name": "DD-RSH-CAM supercell at one k-point, with the atoms relaxed from where r²SCAN+rVV10 left them after a search in PBEsol, and corrected for its size, with r²SCAN+rVV10's changes of energy in a larger supercell of 114 atoms at four k-points", "program": "Our DFT code, after the semilocal runs in VASP 6.6.1, with our own scripts for the search, the relaxations and the size correction", "known_error": "As it's run here, against 9 measured levels of interstitials (all in Si or Ge), this method was 0.23 eV off on average, or 20% of the gap (54% at worst), and mostly too high, where guessing mid-gap is 26% off. Any that it didn't find in the gap (2) count as at its edge. That missed our pass mark, since it lacked over a fifth of the levels. It gave no value for 1 more. As it's run here, against 31 measured levels of 4d and 5d metals on a site (21 in Si or Ge), this method was 0.17 eV off on average, or 13% of the gap (32% at worst), and mostly too high, where guessing mid-gap is 25% off. Any that it didn't find in the gap (6) count as at its edge. That passed our mark. It gave no value for 2 more. The tests of the method as it's run here weren't blind: the calculation, and our rules for which values count, were refined after results on those cases had been seen, though nothing was fitted to them."}, "values": {"host_band_gap_eV": 1.62, "stable_charges": [2, 1, 0, -1, -2], "transition_levels": [{"charges": "+2/+1", "above_valence_band_eV": 0.13, "below_conduction_band_eV": 1.49}, {"charges": "+1/0", "above_valence_band_eV": 0.58, "below_conduction_band_eV": 1.04}, {"charges": "0/-1", "above_valence_band_eV": 1.04, "below_conduction_band_eV": 0.58}, {"charges": "-1/-2", "above_valence_band_eV": 1.4, "below_conduction_band_eV": 0.21}]}, "second_code": {"method": "For a random sample, VASP repeated this study in DD-RSH-CAM with its own PAW files, from the same structures of r²SCAN's, which it relaxed. It shares the host's gap, the step from the supercell's k-point to the valence-band top, the permittivity and r²SCAN's changes in a larger supercell. It tried only the spins that r²SCAN had, and made no search for a lower state.", "levels_above_valence_band": {"(+2/+1)": {"dft_eV": 0.13, "VASP_eV": 0.11, "difference_as_percent_of_the_gap": -1.1}, "(+1/0)": {"dft_eV": 0.58, "VASP_eV": 0.66, "difference_as_percent_of_the_gap": 4.8}, "(0/−1)": {"dft_eV": 1.04, "VASP_eV": 1.1, "difference_as_percent_of_the_gap": 3.3}, "(−1/−2)": {"dft_eV": 1.4, "VASP_eV": 1.47, "difference_as_percent_of_the_gap": 3.9}}}}}, "formation_energy_from_the_elements_in_mid_gap": {"about": "The guest comes from its element at 0 K, and any atom that it replaces returns to its own, so no compound limits their chemical potentials. The Fermi level is in the middle of HSE06's gap, and each method has its own lowest charge there. The elements have r²SCAN's structures and magnetic orders in each method, but for weak moments and moves worth under 0.05 eV, and any change that r²SCAN found in a larger supercell is added in each. Unless it's noted otherwise, the r²SCAN and rev-vdW-DF2 values are VASP's, shifted by our DFT code's difference from it on single points in r²SCAN. The HSE06 value comes from the same code and supercells as its levels, with no dispersion forces. The rev-vdW-DF2 value comes from single points in VASP on r²SCAN's structures and spins, at each charge within 0.5 eV of the lowest in r²SCAN. HSE06's and rev-vdW-DF2's formation energies haven't been checked against measurements. The charge in mid-gap is 0 in r²SCAN+rVV10, 0 in HSE06, −1 in rev-vdW-DF2. HSE06's value rests on elemental Ru, and a hybrid is poorly suited to a metal with partly filled d bands.", "r²SCAN+rVV10": {"program": "VASP, shifted towards our DFT code", "charge": 0, "energy_eV": 3.25}, "HSE06": {"program": "our DFT code", "charge": 0, "energy_eV": 3.07, "by_charge_with_fermi_level_at_valence_band_top_eV": {"+2": 2.4, "+1": 2.61, "0": 3.07, "−1": 4.02, "−2": 5.39}}, "rev-vdW-DF2": {"program": "VASP, shifted towards our DFT code", "charge": -1, "energy_eV": 3.39}, "agreement": {"on_the_sign": "they agree", "spread_eV": 0.32, "spread_as_percent_of_the_mean_size": 10}}, "explaining_quantities": {"about": "These are for the first supercell, and the charges that came out stable, except those whose energy is only an estimate. Each functional relaxes from the last one's structure, and stops once it's predicted to gain under 8 meV more (16 in r²SCAN, after its first step), so distances may be a few hundredths of an Å off its own minimum, or still the last one's. One k-point can split bonds that should be equal, by as much as 6% for a soft centre in a narrow gap, and so a splitting of that size doesn't show a real distortion. A guest's move off its site may be false too. Orbitals are Kohn–Sham ones at the supercell's one k-point, which misses the band edges, and count from that functional's own valence-band top with no correction for the cell's charge, so they aren't transition levels. The nearest atoms needn't all be bonded.", "host_band_edges_on_r²SCAN+rVV10's_structure_with_the_mean_potentials_aligned": {"r²SCAN+rVV10": {"valence_band_top_eV": 0.0, "conduction_band_bottom_eV": 1.15}, "HSE06": {"valence_band_top_eV": -0.25, "conduction_band_bottom_eV": 1.33}}, "host_static_permittivity_in_r²SCAN_principal_values": [5.4, 13.3, 13.3], "r²SCAN+rVV10": {"moments_and_shares": "within VASP's atomic spheres", "by_charge": {"+2": {"nearest_atoms_Å": {"S": [2.38, 2.39, 2.39, 2.39, 2.39, 2.4]}, "largest_move_of_a_host_atom_Å": 0.12, "the_cell's_moment_μB": 0, "highest_filled_orbital": {"eV": -0.38, "percent_on_the_guest": 2}, "lowest_empty_orbital": {"eV": 0.36, "percent_on_the_guest": 47}}, "+1": {"is_settled": false, "nearest_atoms_Å": {"S": [2.24, 2.26, 2.27, 2.27], "W": [2.8]}, "largest_move_of_a_host_atom_Å": 0.24, "the_cell's_moment_μB": 3, "moment_on_the_guest_μB": 1.59, "highest_filled_orbital": {"eV": -0.05, "percent_on_the_guest": 23}, "lowest_empty_orbital": {"eV": 0.39, "percent_on_the_guest": 47}}, "0": {"is_settled": false, "nearest_atoms_Å": {"S": [2.21, 2.22, 2.24, 2.26]}, "largest_move_of_a_host_atom_Å": 0.18, "the_cell's_moment_μB": 2, "moment_on_the_guest_μB": 1.04, "highest_filled_orbital": {"eV": 0.19, "percent_on_the_guest": 29}, "lowest_empty_orbital": {"eV": 0.59, "percent_on_the_guest": 47}}, "-1": {"no_atom_moved_in_this_functional": true, "nearest_atoms_Å": {"S": [2.18, 2.2, 2.21, 2.21]}, "largest_move_of_a_host_atom_Å": 0.12, "the_cell's_moment_μB": 1, "moment_on_the_guest_μB": 0.4, "highest_filled_orbital": {"eV": 0.44, "percent_on_the_guest": 30}, "lowest_empty_orbital": {"eV": 0.79, "percent_on_the_guest": 32}}, "-2": {"no_atom_moved_in_this_functional": true, "nearest_atoms_Å": {"S": [2.17, 2.21, 2.22, 2.22], "W": [2.68]}, "largest_move_of_a_host_atom_Å": 0.12, "the_cell's_moment_μB": 0, "highest_filled_orbital": {"eV": 0.66, "percent_on_the_guest": 30}, "lowest_empty_orbital": {"eV": 1.54, "percent_on_the_guest": 2}}}}, "HSE06": {"moments_and_shares": "Hirshfeld's and Voronoi's, in our DFT code", "by_charge": {"+2": {"nearest_atoms_Å": {"S": [2.39, 2.39, 2.39, 2.4, 2.4, 2.4]}, "largest_move_of_a_host_atom_Å": 0.11, "the_cell's_moment_μB": 0, "highest_filled_orbital": {"eV": -0.43, "percent_on_the_guest": 1}, "lowest_empty_orbital": {"eV": 0.9, "percent_on_the_guest": 37}}, "+1": {"nearest_atoms_Å": {"S": [2.25, 2.28, 2.28, 2.28], "W": [2.8]}, "largest_move_of_a_host_atom_Å": 0.24, "the_cell's_moment_μB": 3, "moment_on_the_guest_μB": 1.77, "highest_filled_orbital": {"eV": -0.14, "percent_on_the_guest": 16}, "lowest_empty_orbital": {"eV": 1.02, "percent_on_the_guest": 32}}, "0": {"nearest_atoms_Å": {"S": [2.21, 2.22, 2.25, 2.28], "W": [2.76]}, "largest_move_of_a_host_atom_Å": 0.18, "the_cell's_moment_μB": 2, "moment_on_the_guest_μB": 1.14, "highest_filled_orbital": {"eV": 0.17, "percent_on_the_guest": 22}, "lowest_empty_orbital": {"eV": 1.26, "percent_on_the_guest": 30}}, "-1": {"nearest_atoms_Å": {"S": [2.18, 2.19, 2.21, 2.21], "W": [2.72]}, "largest_move_of_a_host_atom_Å": 0.11, "the_cell's_moment_μB": 1, "moment_on_the_guest_μB": 0.43, "highest_filled_orbital": {"eV": 0.48, "percent_on_the_guest": 24}, "lowest_empty_orbital": {"eV": 1.34, "percent_on_the_guest": 23}}, "-2": {"nearest_atoms_Å": {"S": [2.17, 2.2, 2.21, 2.21], "W": [2.65]}, "largest_move_of_a_host_atom_Å": 0.12, "the_cell's_moment_μB": 0, "highest_filled_orbital": {"eV": 0.73, "percent_on_the_guest": 23}, "lowest_empty_orbital": {"eV": 1.96, "percent_on_the_guest": 1}}}}, "DD-RSH-CAM": {"moments_and_shares": "Hirshfeld's and Voronoi's, in our DFT code", "by_charge": {"+2": {"nearest_atoms_Å": {"S": [2.39, 2.39, 2.4, 2.4, 2.4, 2.41]}, "largest_move_of_a_host_atom_Å": 0.11, "the_cell's_moment_μB": 0, "highest_filled_orbital": {"eV": -0.41, "percent_on_the_guest": 1}, "lowest_empty_orbital": {"eV": 1.01, "percent_on_the_guest": 36}}, "+1": {"nearest_atoms_Å": {"S": [2.24, 2.29, 2.29, 2.29]}, "largest_move_of_a_host_atom_Å": 0.25, "the_cell's_moment_μB": 3, "moment_on_the_guest_μB": 1.87, "highest_filled_orbital": {"eV": -0.17, "percent_on_the_guest": 13}, "lowest_empty_orbital": {"eV": 1.17, "percent_on_the_guest": 30}}, "0": {"nearest_atoms_Å": {"S": [2.21, 2.22, 2.26, 2.28]}, "largest_move_of_a_host_atom_Å": 0.18, "the_cell's_moment_μB": 2, "moment_on_the_guest_μB": 1.22, "highest_filled_orbital": {"eV": 0.2, "percent_on_the_guest": 35}, "lowest_empty_orbital": {"eV": 1.38, "percent_on_the_guest": 28}}, "-1": {"nearest_atoms_Å": {"S": [2.18, 2.19, 2.2, 2.21], "W": [2.73]}, "largest_move_of_a_host_atom_Å": 0.11, "the_cell's_moment_μB": 1, "moment_on_the_guest_μB": 0.48, "highest_filled_orbital": {"eV": 0.44, "percent_on_the_guest": 23}, "lowest_empty_orbital": {"eV": 1.42, "percent_on_the_guest": 22}}, "-2": {"nearest_atoms_Å": {"S": [2.17, 2.2, 2.2, 2.2], "W": [2.65]}, "largest_move_of_a_host_atom_Å": 0.12, "the_cell's_moment_μB": 0, "highest_filled_orbital": {"eV": 0.71, "percent_on_the_guest": 22}, "lowest_empty_orbital": {"eV": 2.01, "percent_on_the_guest": 1}}}}}, "structure": {"host": {"relaxed_in": "r²SCAN+rVV10", "relaxed_by": "our DFT code", "cell": {"a": 3.17, "c": 12.494}, "sites": [["W", "2c", "1/3", "2/3", 0.25], ["S", "4f", "1/3", "2/3", 0.6249]], "starting_structure": "a measured one from the Crystallography Open Database"}, "defect_in_r²SCAN+rVV10": {"supercell_vectors_Å": [[9.511, 0.0, 0.0], [4.756, 8.237, 0.0], [0.0, 0.0, 12.494]], "the_16_nearest_atoms_from_the_guest_by_charge_Å": {"+2": [["S", 0.01, -1.73, 1.64], ["S", -1.5, 0.88, 1.63], ["S", -1.5, -0.87, -1.64], ["S", 0.01, 1.75, -1.63], ["S", 1.52, -0.87, -1.63], ["S", 1.52, 0.88, 1.64], ["W", -1.6, -0.92, 3.22], ["W", -1.59, 0.93, -3.22], ["W", 0.01, -1.85, -3.22], ["W", 1.6, -0.92, 3.22], ["W", 0.0, 1.86, 3.21], ["W", 1.61, 0.93, -3.21], ["S", -3.15, -1.81, 1.61], ["S", -3.16, 1.82, -1.61], ["S", 3.17, -1.81, 1.61], ["S", 3.16, 1.82, -1.61]], "+1, not settled": [["S", 0.01, 0.01, -2.24], ["S", -1.65, -0.95, 1.22], ["S", 1.66, -0.94, 1.23], ["S", 0.01, 1.91, 1.23], ["W", 0.0, 0.0, 2.8], ["S", -3.15, 0.0, -2.09], ["S", -1.58, -2.73, -2.09], ["S", -1.57, 2.75, -2.09], ["S", 1.59, -2.73, -2.09], ["S", 3.17, 0.0, -2.09], ["S", 1.58, 2.74, -2.09], ["S", 0.01, -3.65, 1.2], ["S", -3.16, 1.84, 1.2], ["S", 3.18, 1.84, 1.21], ["W", -1.6, -0.93, -3.69], ["W", 1.63, -0.93, -3.69]], "0, not settled": [["S", 0.1, 0.01, -2.21], ["S", -1.6, -0.99, 1.18], ["S", 0.13, 1.9, 1.18], ["S", 1.72, -0.91, 1.17], ["W", 0.07, 0.0, 2.77], ["S", -3.07, -0.01, -2.09], ["S", -1.5, -2.73, -2.1], ["S", -1.49, 2.74, -2.09], ["S", -3.07, 1.83, 1.18], ["S", 1.67, -2.73, -2.09], ["S", 1.66, 2.74, -2.1], ["S", 0.08, -3.65, 1.19], ["S", 3.25, -0.01, -2.09], ["S", 3.27, 1.85, 1.18], ["W", -1.51, -0.92, -3.69], ["W", 0.09, 1.87, -3.69]], "-1": [["S", 0.02, 0.01, -2.18], ["S", -1.64, -0.94, 1.13], ["S", 1.66, -0.92, 1.13], ["S", 0.03, 1.9, 1.13], ["W", 0.01, 0.0, 2.73], ["S", -3.14, -0.01, -2.12], ["S", -1.57, -2.72, -2.12], ["S", -1.56, 2.75, -2.13], ["S", 1.6, -2.72, -2.13], ["S", 3.17, 0.0, -2.13], ["S", 1.59, 2.74, -2.12], ["S", 0.02, -3.64, 1.16], ["S", -3.14, 1.84, 1.17], ["S", 3.18, 1.84, 1.16], ["W", -1.58, -0.91, -3.72], ["W", 0.02, 1.86, -3.71]], "-2": [["S", 0.01, 0.01, -2.17], ["S", -1.68, -0.96, 1.07], ["S", 1.69, -0.94, 1.08], ["S", 0.03, 1.94, 1.08], ["W", 0.0, 0.01, 2.68], ["S", -1.57, -2.71, -2.14], ["S", -3.13, 0.0, -2.14], ["S", 1.6, -2.71, -2.14], ["S", 0.02, -3.63, 1.15], ["S", -1.56, 2.75, -2.14], ["S", 3.16, 0.0, -2.14], ["S", -3.15, 1.84, 1.15], ["S", 1.58, 2.75, -2.14], ["S", 3.18, 1.85, 1.15], ["W", -1.58, -0.91, -3.74], ["W", 1.61, -0.91, -3.73]]}}}, "notes": {"on all the methods": ["Charges from +4 to −2 were calculated, in a supercell of 54 atoms whose images lie 9.5 Å apart. There, at one mean-value k-point, away from Γ, VASP relaxed 93 defect structures with PBEsol, and then, with r²SCAN+rVV10, the best at each charge that the defect held. A relaxation stops, often at its first step in the second functional, once it is predicted to gain under 4 meV more in the first or 8 meV in the second (16 after its first step), and that gain is counted. One that runs out of steps may have up to 50 meV left. The size correction (after Kumagai and Oba) uses a static permittivity of 5.4 to 13.3 by axis. That correction takes the crystal as uniform, and served for the search's comparisons of sites, structures and spins in PBEsol and r²SCAN+rVV10, and for relaxation energies. For the formation energies and levels it was then replaced, in each functional and supercell, by a like correction for a Gaussian charge in a stack of dielectric slabs, one for each layer, with 0.8 Å of vacuum between them and the same overall permittivities. That includes a dipole across the nearest gap between layers, whose size was matched to the far atoms' potentials. None of the tests against measurements used the slabs. Of the structures in PBEsol, 60 began from random places, at charges of +2, +1, 0, −1 and −2. Where PBEsol left other forms near the best there, the lowest few were relaxed in r²SCAN+rVV10 too. Last, five in PBEsol began from the best structure of a nearby charge. That stage found no clearly lower state that is counted.", "Only its likeliest places and some random ones were calculated, so a lower one may have been missed.", "A guest that takes a host atom's site, and leaves that atom between the others, can count as this defect too, but the search often misses such forms. The values aren't compared with those of the two as separate defects, which may cost less.", "Only the nearest neighbours are listed, so longer bonds may be left out.", "Every value leaves out spin–orbit coupling, which in r²SCAN+rVV10 narrows the host's gap by 0.05 eV (4%).", "The host was relaxed with its symmetry kept. On a coarser k-mesh that both codes took, VASP's gap with the supercell's PAW files differs from our DFT code's in HSE06 by +0.033 eV (+2.1%), and in DD-RSH-CAM by +0.042 eV (+2.6%). The conduction-band bottom is set by our DFT code's gap, so depths below it from VASP's cells would change by as much against VASP's own.", "DD-RSH-CAM's share of exact exchange comes from the electronic permittivity in r²SCAN, and wasn't made self-consistent. Fitted to the screening in the random-phase approximation on r²SCAN's bands, its inverse range is 1.40 Å⁻¹.", "The search can still miss a lower structure. In 91 settled defects of a random sample, twelve further random starting structures at each charge that they held lowered the least energy at some Fermi level by over 0.1 eV in 11, in r²SCAN's first supercell. The median of those falls was 0.4 eV (17% of the gap), and the largest 1.9 eV. Counting unstable charges too, 27 of 424 states fell by over 0.1 eV. This record's values include no such further random structures.", "To scale any error here, 0.1 eV is 6.3% of this crystal's gap in HSE06. The tests and other runs of ours that the methods' notes cite mostly used earlier builds of the programs."], "on r²SCAN+rVV10": ["Aligned by the mean electrostatic potential, HSE06's valence-band top lies 0.25 eV below r²SCAN+rVV10's, and its conduction-band bottom 0.19 eV above r²SCAN+rVV10's, whose gap is 1.15 eV with the supercell's settings. Unless it is said below, a deep level stays put while those edges move, so its depth changes by that edge's shift.", "With r²SCAN+rVV10, VASP also relaxed the states that are stable or nearly so in a larger supercell, of 114 atoms whose images lie 13.8 Å apart, and corrected them likewise. That changed their energies by −0.09 eV at +2, +0.03 eV at +1, +0.03 eV at 0, +0.03 eV at −1 and +0.03 eV at −2. In that cell they and the perfect crystal were last relaxed with four k-points in place of one, which by itself changed their energies by up to 0.02 eV. The results include those changes, while the structures and the relaxation that follows a capture are the first cell's. Any other charge takes the change of the nearest one that was repeated. Counting from the valence-band top, the first cell alone gave (+2/+1) at 0.03 eV; (+1/0) at 0.39 eV; (0/−1) at 0.84 eV; (−1/−2) at 1.32 eV. A still larger cell might move (+2/+1) by up to as much again, either way.", "At a charge of +2, it has 6 S at 2.39 Å. At a charge of +1, with three unpaired electrons and 61% of the atoms' spin on one Ru, it has 4 S at 2.24 to 2.27 Å. At a charge of 0, with two unpaired electrons and 59% of the atoms' spin on one Ru, it has 4 S at 2.21 to 2.26 Å. At a charge of −1, with one unpaired electron and 39% of the atoms' spin on one Ru, it has 4 S at 2.18 to 2.21 Å. At a charge of −2, it has 4 S at 2.17 to 2.22 Å.", "At a charge of −1 the defect can capture a hole from the valence-band top, which frees 0.85 eV. The atoms then move, by 1.2 amu^½ Å in mass-weighted distance, and give 0.11 eV to phonons, so the emission peaks at 0.74 eV. By the forces that set off that motion, the phonons' mean energy is 44 meV, and so the Huang–Rhys factor is 2.4. That makes the band 0.16 eV wide at half its height in the cold, and 0.19 eV at 300 K. The two states' parabolas cross 1.3 eV up, which is the classical barrier to capture without light. Any error in HSE06's gap passes into these energies. Stiff modes rule the phonons' mean energy, so the Huang–Rhys factor is a lower bound. This isn't the light of a transition within Ru's own d or f shells, which wasn't calculated. In our tests of an earlier version of this method in GaN, emission peaks were 0.15 to 0.9 eV too low, or 4 to 26% of its gap.", "Each layer's mean position in its plane was held, since in a supercell one defect can make whole layers slide, as it couldn't in a large crystal. Where Ru has a partly filled d or f shell, its levels are less sure, since r²SCAN misplaces such a shell. The spin isn't settled, since in the first supercell, with one unpaired electron the charge of +1 lies only about 0.06 eV higher than with three; and with no unpaired electrons the charge of 0 lies only about 0.01 eV higher than with two. That near the valence-band top, and at so high a charge, (+2/+1) may not lie in the gap at all, given the error of the correction for the cell's size. That near the conduction-band bottom, and at so high a charge, (−1/−2) may not lie in the gap at all, given the error of the correction for the cell's size.", "These numbers aren't settled, and are only for information. With the Fermi level at the valence-band top, the formation energy came out at 5.48 eV at a charge of +4.", "The level (+2/+1) lies inside r²SCAN's own valence band, and would leave the gap if it moved with that edge to HSE06's.", "The chemical potentials rest on energies at 0 K in r²SCAN+rVV10, by our DFT code, of the elements, the host and any competing phases, each relaxed within its symmetry and searched for lower magnetic states in small cells. Those phases were picked from lists of known and predicted crystals by earlier calculations and learned potentials' estimates, so one may have been missed. Unmeasured cells that seem to be only the host with a little of the guest weren't counted."], "on HSE06": ["Our DFT code then relaxed the perfect cell and ten of the defect's structures in HSE06, on the same lattice but without dispersion forces. The perfect cell's atoms moved by up to 0.01 Å, which gained 0.04 eV, and the defect's structures were given the same moves beforehand. The valence-band top and the gap of 1.59 eV are HSE06's by our DFT code for the crystal's own cell, whose atoms were relaxed likewise, but on a k-mesh and with its symmetry kept. That widened the gap by 0.01 eV.", "At each structure's end our DFT code searched for a lower electronic state, with the net spin free. The atoms were held in that search, so it can miss a state that is lower only once they have moved. For the states that count it found none more than 0.03 eV lower.", "With r²SCAN+rVV10, VASP also relaxed the states that are stable or nearly so in a larger supercell, of 114 atoms whose images lie 13.8 Å apart, and corrected them likewise. That changed their energies by −0.09 eV at +2, +0.03 eV at +1, +0.03 eV at 0, +0.03 eV at −1 and +0.03 eV at −2. In that cell they and the perfect crystal were last relaxed with four k-points in place of one, which by itself changed their energies by up to 0.02 eV. HSE06 wasn't run in that cell, and its energies at those charges are given the same changes. A still larger cell might move a level by up to as much again, either way. Any other charge takes the change of the nearest one that was repeated.", "As the Fermi level rises through the gap, the defect's charge goes from +2 to +1, then 0, then −1, then −2. (+2/+1) lies 0.21 eV above the valence-band top and 1.38 eV below the conduction-band bottom. (+1/0) lies 0.46 eV above the valence-band top and 1.13 eV below the conduction-band bottom. (0/−1) lies 0.95 eV above the valence-band top and 0.64 eV below the conduction-band bottom. (−1/−2) lies 1.37 eV above the valence-band top and 0.22 eV below the conduction-band bottom.", "Counting from the valence-band top, the study from r²SCAN+rVV10's energies, in HSE06's gap of 1.58 eV on r²SCAN's structure, has (+2/+1) at 0.15 eV; (+1/0) at 0.39 eV; (0/−1) at 0.85 eV; (−1/−2) at 1.32 eV.", "At a charge of +2, it has 6 S at 2.40 Å. At a charge of +1, with three unpaired electrons and 59% of the atoms' spin on one Ru, it has 4 S at 2.25 to 2.28 Å. At a charge of 0, with two unpaired electrons and 56% of the atoms' spin on one Ru, it has 4 S at 2.21 to 2.28 Å. At a charge of −1, with one unpaired electron and 37% of the atoms' spin on one Ru, it has 4 S at 2.18 to 2.21 Å. At a charge of −2, it has 4 S at 2.17 to 2.21 Å.", "In HSE06 some of the charge is in a band at a charge of +4, so that state is left out.", "The defect's own relaxation in HSE06 gained 0.00 eV at +2, 0.01 eV at +1, 0.01 eV at 0, 0.28 eV at −1 and 0.02 eV at −2.", "At a charge of −1 the defect can capture a hole from the valence-band top, which frees 0.95 eV. The atoms then move, by 1.5 amu^½ Å in mass-weighted distance, and give 0.12 eV to phonons, so the emission peaks at 0.83 eV. By the forces that set off that motion, the phonons' mean energy is 44 meV, and so the Huang–Rhys factor is 2.7. That makes the band 0.17 eV wide at half its height in the cold, and 0.20 eV at 300 K. The two states' parabolas cross 1.5 eV up, which is the classical barrier to capture without light. Any error in HSE06's gap passes into these energies. Stiff modes rule the phonons' mean energy, so the Huang–Rhys factor is a lower bound. This isn't the light of a transition within Ru's own d or f shells, which wasn't calculated. This hybrid's light, as it's calculated here, wasn't checked against measurement.", "Each layer's mean position in its plane was held, since in a supercell one defect can make whole layers slide, as it couldn't in a large crystal. Where Ru has a partly filled d or f shell, its levels are less sure, since its starting structures and spins come from semilocal functionals, and a hybrid too can misplace such a shell. That near the valence-band top, and at so high a charge, (+2/+1) may not lie in the gap at all, given the error of the correction for the cell's size. That near the conduction-band bottom, and at so high a charge, (−1/−2) may not lie in the gap at all, given the error of the correction for the cell's size."], "on DD-RSH-CAM": ["Our DFT code then relaxed the perfect cell and ten of the defect's structures in DD-RSH-CAM, on the same lattice but without dispersion forces. The perfect cell's atoms moved by up to 0.01 Å, which gained 0.03 eV, and the defect's structures were given the same moves beforehand. The valence-band top and the gap of 1.62 eV are DD-RSH-CAM's by our DFT code for the crystal's own cell, whose atoms were relaxed likewise, but on a k-mesh and with its symmetry kept. That widened the gap by 0.01 eV. DD-RSH-CAM's share of exact exchange falls from 100% at short range to 9% at long range, which is the inverse of the crystal's electronic permittivity, and is half way between at 0.3 Å. Where a band edge is made of d levels whose shell isn't full, DD-RSH-CAM's gap can be far too wide: by 1 to 3 eV in the monoxides from MnO to NiO (Liu et al., 2020, J. Phys.: Condens. Matter 32, 015502). In our tests it is 0.7 eV too wide in TiO₂, whose shell is empty, and in LiCoO₂, whose cobalt has no moment, it is 6.5 eV where HSE06 gives 4.2.", "At each structure's end our DFT code searched for a lower electronic state, with the net spin free. The atoms were held in that search, so it can miss a state that is lower only once they have moved. For the states that count it found none more than 0.03 eV lower.", "With r²SCAN+rVV10, VASP also relaxed the states that are stable or nearly so in a larger supercell, of 114 atoms whose images lie 13.8 Å apart, and corrected them likewise. That changed their energies by −0.09 eV at +2, +0.03 eV at +1, +0.03 eV at 0, +0.03 eV at −1 and +0.03 eV at −2. In that cell they and the perfect crystal were last relaxed with four k-points in place of one, which by itself changed their energies by up to 0.02 eV. DD-RSH-CAM wasn't run in that cell, and its energies at those charges are given the same changes. A still larger cell might move a level by up to as much again, either way. Any other charge takes the change of the nearest one that was repeated.", "Counting from the valence-band top, the study from r²SCAN+rVV10's energies, in HSE06's gap of 1.6 eV, has (+2/+1) at 0.15 eV; (+1/0) at 0.39 eV; (0/−1) at 0.85 eV; (−1/−2) at 1.32 eV. That puts (+2/+1) 1.43 eV, (+1/0) 1.19 eV, (0/−1) 0.73 eV and (−1/−2) 0.26 eV below HSE06's conduction-band bottom.", "At a charge of +2, it has 6 S at 2.40 Å. At a charge of +1, with three unpaired electrons and 62% of the atoms' spin on one Ru, it has 4 S at 2.24 to 2.29 Å. At a charge of 0, with two unpaired electrons and 59% of the atoms' spin on one Ru, it has 4 S at 2.21 to 2.28 Å. At a charge of −1, with one unpaired electron and 40% of the atoms' spin on one Ru, it has 4 S at 2.18 to 2.21 Å. At a charge of −2, it has 4 S at 2.17 to 2.20 Å.", "In DD-RSH-CAM some of the charge is in a band at a charge of +4, so that state is left out.", "The defect's own relaxation in DD-RSH-CAM gained 0.01 eV at +2, 0.02 eV at +1, 0.02 eV at 0, 0.28 eV at −1 and 0.02 eV at −2.", "The atoms then move, by 1.7 amu^½ Å in mass-weighted distance, and give 0.13 eV to phonons, so the emission peaks at 0.91 eV. By the forces that set off that motion, the phonons' mean energy is 39 meV, and so the Huang–Rhys factor is 3.2. That makes the band 0.16 eV wide at half its height in the cold, and 0.21 eV at 300 K. The two states' parabolas cross 1.7 eV up, which is the classical barrier to capture without light. Any error in DD-RSH-CAM's gap passes into these energies. Stiff modes rule the phonons' mean energy, so the Huang–Rhys factor is a lower bound. This isn't the light of a transition within Ru's own d or f shells, which wasn't calculated. This hybrid's light, as it's calculated here, wasn't checked against measurement.", "Each layer's mean position in its plane was held, since in a supercell one defect can make whole layers slide, as it couldn't in a large crystal. Where Ru has a partly filled d or f shell, its levels are less sure, since its starting structures and spins come from semilocal functionals, and a hybrid too can misplace such a shell. That near the valence-band top, and at so high a charge, (+2/+1) may not lie in the gap at all, given the error of the correction for the cell's size. That near the conduction-band bottom, and at so high a charge, (−1/−2) may not lie in the gap at all, given the error of the correction for the cell's size."]}, "run_times": ["HSE06 single point, with a search for lower states, in our DFT code (54 atoms): 12 s on one H200.", "HSE06 relaxation, with a search for lower states, in our DFT code, 11 runs (54 to 55 atoms): 12 to 36 s each on one H200.", "HSE06 band edges of the host in our DFT code, 2 runs (6 atoms): 8 to 13 s each on 16 vCPUs (Intel Xeon).", "HSE06 relaxation of the host's own cell in our DFT code (6 atoms): 15 s on 8 vCPUs (AMD EPYC).", "DD-RSH-CAM single point, with a search for lower states, in our DFT code, 2 runs (54 to 55 atoms): 30 to 34 s each on one H200.", "DD-RSH-CAM relaxation, with a search for lower states, in our DFT code, 11 runs (54 to 55 atoms): 12 to 54 s each on one H200.", "DD-RSH-CAM band edges of the host in our DFT code, 2 runs (6 atoms): 8 to 11 s each on 16 vCPUs (Intel Xeon).", "DD-RSH-CAM relaxation of the host's own cell in our DFT code (6 atoms): 13 s on 8 vCPUs (AMD EPYC).", "HSE06 single point, with a search for lower states, in our DFT code (55 atoms): 22 s on one H100.", "HSE06 single point of a reference in our DFT code (2 atoms): 35 s on 8 vCPUs (AMD EPYC).", "r²SCAN+rVV10 single point, with a search for lower states, in our DFT code, 6 runs (54 to 55 atoms): 56 to 175 s each on 8 vCPUs (Intel Xeon).", "r²SCAN+rVV10 single point of a reference in our DFT code (2 atoms): 4 s on 8 vCPUs (AMD EPYC).", "G₀W₀ of the host in our DFT code (6 atoms): 11 s on 16 vCPUs (Intel Xeon).", "G₀W₀ of a doped supercell in our DFT code (55 atoms): 39 s on 16 vCPUs (AMD EPYC)."]}